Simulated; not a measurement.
{"formula": "Cr3Mn", "space_group": "P4/mmm", "property": "magnetic ground state among collinear orders", "method": {"name": "r²SCAN", "program": "dft", "known_error": "On metals of V to Ni other than oxides and halides in our tests, it told rightly whether a magnet has a net moment or is an antiferromagnet in 82 of 96, made strong magnets' net moments 14% too large on average, and gave moments to 13 of 22 that have no magnetic order. Its competing phases and elements may have used any of our builds. Put on one zero, their energies agreed within 0.13 meV per atom in nine of ten, but about one magnetic run in fifty ended in another state."}, "notes": ["The moments are spins alone, and a site's is that within a sphere whose radius is about 0.4 of its atom's shortest bond.", "A label such as Cr1 counts that element's sites, in the structure's order.", "The polarisation is averaged over about 0.1 eV.", "Moments that are too large can reverse the polarisation's sign, as they do in iron.", "r²SCAN puts the magnetic metals Cr, Fe and Co too low in energy beside many of their compounds, so one that has been made can seem unstable, most of all where that element is among its competing phases.", "In our tests r²SCAN made most magnetic metals' net moments too large, a few by over half. A weak moment can be several times too large, and even a large one may not be real.", "r²SCAN's large moments on Cr made several metals' volumes over 5% too large in our tests."], "caution": "Some of these results are doubtful; see the notes after them.", "values": {"magnetic_order": "ferrimagnetic", "kind_of_order_is_decided_in_this_method": true, "net_moment_μB_per_formula_unit": 0.86, "magnetisation_T": 0.19, "site_moments_μB": {"Cr1": 2.7, "Cr2": -2.66, "Mn": 3.6}, "spin_polarisation_at_fermi_level_percent": 32, "list_of_orders": [{"order": "the ground state's order (spins opposed in all of the Cr1–Cr2 pairs at 2.59 Å, all of the Cr2–Mn pairs at 2.61 Å and none of the Cr2–Cr2 pairs at 2.99 Å)", "energy_meV_per_magnetic_atom": 0}, {"order": "spins opposed in all of the Cr1–Cr2 pairs at 2.59 Å, half of the Cr2–Mn pairs at 2.61 Å and none of the Cr2–Cr2 pairs at 2.99 Å", "energy_meV_per_magnetic_atom": 209}, {"order": "spins opposed in half of the Cr1–Cr2 pairs at 2.59 Å, half of the Cr2–Mn pairs at 2.61 Å and 4/5 of the Cr2–Cr2 pairs at 2.99 Å", "energy_meV_per_magnetic_atom": 411}]}, "structure": {"cell": {"a": 2.99, "c": 6.034}, "sites": [["Cr", "1a", 0, 0, 0], ["Cr", "2h", 0.5, 0.5, 0.2473], ["Mn", "1b", 0, 0, 0.5]], "relaxed_in": "r²SCAN", "starting_structure": "a calculated one from the Alexandria database"}, "ground_state": {"method": "r²SCAN", "program": "dft", "energy_above_hull_meV_per_atom": 23}, "notes_on_the_results": {"notes": ["By their coarse meshes of k-points, the list's energies can be several meV off.", "Spins are opposed in all of the Cr1–Cr2 pairs at 2.59 Å and in all of the Cr2–Mn pairs at 2.61 Å.", "This is the lowest state found from 19 collinear starts. The list's distances and energies, per Cr or Mn atom, are from rougher runs with fewer k-points, on the structure relaxed from parallel spins. Some spins of a parallel start turned over by themselves, so there is no relaxed parallel state to compare with. The list leaves out further states, from +423 up."]}}